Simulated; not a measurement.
{"formula": "Ba3CaCuSi6O17", "space_group": "Ama2", "property": "Bader charges", "method": {"name": "r²SCAN+U (U = 3 eV on Cu), with Bader's analysis of the density", "program": "our DFT code", "known_error": "In our tests on over 100 crystals, our DFT code's and VASP's mean charges of an element differed by 0.01 e in the median, and by about 0.3 e at most, in perchlorates, where our DFT code's match a calculation with all the electrons."}, "notes": ["Sites are numbered by element in the order of the structure's list, and are given only where an element's atoms differ by 0.05 e or more.", "A Bader charge is not an oxidation state: in a salt it's usually smaller, and in an alloy it also counts how the atoms share the space.", "Our own script averages the atoms' charges, and gives any maximum of the density on a bond between two like atoms of a non-metal or metalloid to those atoms.", "The remaining notes are on the crystal's structure and ground state.", "In our tests on ten oxides and oxychlorides of divalent Cu, the gap in r²SCAN with a U missed measured ones by 0.4 eV on average, and was from 1.0 too narrow to 0.4 too wide.", "r²SCAN+U can choose the wrong magnetic order, or give one to a crystal that really has none."], "caution": "The crystal's structure or ground state is in some doubt; see the notes after the results.", "values": {"mean_charges_e": {"Ba": 1.68, "Ca": 1.63, "Cu": 1.24, "Si": 3.32, "O": -1.64}, "charges_of_unlike_sites_e": {"O1": -1.7, "O2": -1.62, "O3": -1.62, "O4": -1.53, "O5": -1.55, "O6": -1.7, "O7": -1.63, "O8": -1.63, "O9": -1.7, "O10": -1.71}, "mean_basin_volumes_Å3": {"Ba": 25.1, "Ca": 12.0, "Cu": 12.7, "Si": 2.8, "O": 17.1}}, "structure": {"cell": {"a": 16.084, "b": 7.094, "c": 14.415}, "sites": [["Ba", "4b", 0.25, 0.0332, 0], ["Ba", "8c", 0.113, 0.2585, 0.254], ["Ca", "4a", 0, 0, 0.0084], ["Cu", "4a", 0, 0, 0.5316], ["Si", "4b", 0.25, 0.0194, 0.4218], ["Si", "4b", 0.25, 0.0389, 0.6269], ["Si", "8c", 0.0891, 0.2651, 0.8796], ["Si", "8c", 0.0943, 0.2843, 0.6664], ["O", "4b", 0.25, 0.1289, 0.5222], ["O", "4b", 0.25, 0.1725, 0.3427], ["O", "4b", 0.25, 0.3167, 0.1351], ["O", "8c", 0.0057, 0.3049, 0.9384], ["O", "8c", 0.0097, 0.1933, 0.6268], ["O", "8c", 0.0746, 0.3511, 0.7745], ["O", "8c", 0.1084, 0.0442, 0.884], ["O", "8c", 0.1203, 0.4671, 0.6091], ["O", "8c", 0.1671, 0.123, 0.6777], ["O", "8c", 0.1692, 0.3804, 0.9233]], "relaxed_in": "r²SCAN+U (U = 3 eV on Cu)", "starting_structure": "a calculated one from the Materials Project"}, "ground_state": {"method": "r²SCAN+U", "program": "our DFT code", "energy_above_hull_meV_per_atom": 8, "magnetic_order": "ferromagnetic", "kind_of_order_is_decided_in_this_method": false}, "notes_on_the_results": {"notes": ["The remaining notes are on the crystal's structure and ground state.", "The magnetic order is undecided, since the lowest states are too close to rank with confidence. The spins lie 7.1 Å or more apart and hardly couple, so they would be paramagnetic at all but the lowest temperatures."]}, "run_times": {"this_property": ["Our DFT code, r²SCAN+U single point with Bader charges (56 atoms, 81 k-points, spin-polarised): 5.1 min on 16 vCPUs (AMD EPYC)."]}}